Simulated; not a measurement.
{"formula": "GaS", "space_group": "P6_3/mmc", "property": "point defect", "of": {"defect": "Ga vacancy"}, "method": {"name": "r²SCAN+rVV10 supercell at one k-point, searched from several starting structures in PBEsol, corrected for its size, and set against HSE06's band edges", "program": "VASP 6.6.1, with our DFT code for the band edges and the permittivity, and pydefect 0.10.1 for the correction", "known_error": "This sort of defect wasn't checked systematically, but donors' levels deeper than 0.1 eV were 0.4 eV from measured ones on average, and anion vacancies' 0.6 eV; formation energies were 0.5 eV off for Schottky and Frenkel pairs, nearly all in halides, and a like calculation of neutral oxygen vacancies was 0.8 eV off."}, "notes": ["Charges from +3 to −3 were calculated, in a supercell of 56 atoms whose images lie 9.5 Å apart. There, at one mean-value k-point, away from Γ, VASP relaxed 22 defect structures with PBEsol, and then, with r²SCAN+rVV10, the best at each charge that the defect held. A relaxation stops, often at its first step in the second functional, once it is predicted to gain under 4 meV more in the first or 8 meV in the second, and that gain is counted. One that runs out of steps may have up to 50 meV left. The size correction (after Kumagai and Oba) uses a static permittivity of 5.3 to 9.4 by axis.", "Two or more of the vacancy's holes can bond the anions around it in many ways, and the search began from few of those. In our tests on cations' vacancies a wider one lowered some states by over 1 eV, and changed the stable charges of 25 of 38, mostly by adding a positive one low in the gap. So at the charges that hold that many holes the energy may be too high, and a stable charge or a level may be missing or wrong.", "The remaining notes are on the crystal's structure and ground state.", "The gap in r²SCAN+rVV10 is typically 20 to 30% too narrow, by our tests."], "caution": "Some of these results are doubtful; see the notes after them.", "structure": {"cell": {"a": 3.579, "c": 15.566}, "sites": [["Ga", "4f", "1/3", "2/3", 0.1717], ["S", "4f", "1/3", "2/3", 0.6029]], "relaxed_in": "r²SCAN+rVV10", "starting_structure": "a measured one from the Crystallography Open Database"}, "values": {"host_band_gap_eV": 2.33, "stable_charges": [0, -1, -3], "further_charges_may_be_stable": true, "transition_levels": [{"charges": "0/-1", "above_valence_band_eV": 0.32, "below_conduction_band_eV": 2.01}, {"charges": "-1/-3", "above_valence_band_eV": 2.3, "below_conduction_band_eV": 0.03}], "formation_energy_with_fermi_level_at_valence_band_top_eV": {"+1": 3.28, "0": 2.86, "-1": 3.19, "-2": 5.67, "-3": 7.79}, "formation_energy_with_fermi_level_in_mid_gap_eV": 2.02, "growth_for_these_energies": {"favours_the_defect": "most", "chemical_potentials_from_elements_at_0_K_eV": {"Ga": -0.57}, "in_equilibrium_with": ["solid Ga₂S₃ from the Materials Project"]}, "opposite_growth": {"chemical_potentials_from_elements_at_0_K_eV": {"Ga": 0.0}, "in_equilibrium_with": ["elemental Ga"], "adds_to_formation_energy_eV": 0.57}, "unpaired_electrons": {"0": 1, "-1": 0, "-3": 0}, "capture_of_a_carrier": {"charge_before": 0, "captures": "electron", "zero_phonon_line_eV": 2.01, "relaxation_energy_eV": 0.14, "mean_phonon_energy_meV": null, "huang_rhys_factor": null, "classical_barrier_to_nonradiative_capture_eV": null, "emission_peak_if_radiative_eV": 1.87, "emission_width_at_300_K_eV": 0.2}}, "ground_state": {"method": "r²SCAN+rVV10", "program": "our DFT code", "energy_above_hull_meV_per_atom": 0, "magnetic_order": "none"}, "notes_on_the_results": {"notes": ["Aligned by the mean electrostatic potential, HSE06's valence-band top lies 0.29 eV below r²SCAN+rVV10's, and its conduction-band bottom 0.17 eV above r²SCAN+rVV10's, whose gap is 1.87 eV with the supercell's settings. Unless it is said below, a deep level stays put while those edges move, so its depth changes by that edge's shift.", "The level (−1/−3) takes more than one electron at once (negative U), and there the charge −2 lies 0.18 eV higher. No positive state was found to be stable in the gap (though the crossing (+1/0) lies only 0.41 eV inside the valence band).", "At a charge of 0, with one unpaired electron and 46% of the atoms' spin on five S, one S atom nearby moves 1.1 Å towards the site, and then has 3 Ga at 2.39 Å. At a charge of −1, one S atom nearby moves 1.1 Å towards the site, and then has 3 Ga at 2.38 to 2.41 Å, while one other S atom moves 0.6 Å towards the site. At a charge of −3, its 3 nearest S (at first 2.33 Å away) move about 0.05 Å outwards, and its nearest Ga (at first 2.44 Å away) moves about 0.6 Å inwards.", "At a charge of +1 it or the atoms near it can rearrange, but the best such structure that was found misses being stable by 0.41 eV where it comes nearest: one S atom nearby moves 2.0 Å, into the empty site, and then has 1 S at 2.10 Å and 1 Ga at 2.35 Å.", "At a charge of 0 the defect can capture an electron from the conduction-band bottom, which frees 2.01 eV. The atoms then move, by 1.8 amu^½ Å in mass-weighted distance, and give 0.14 eV to phonons, so the emission peaks at 1.87 eV. Of that relaxation, 0.07 eV is the correction for the cell's size, mostly for the ions' polarisation beyond it. The motion and its forces are only those within the cell. They relax too little within the cell for the phonons' energy to be told from noise, but by a classical estimate the band is 0.20 eV wide at half its height at 300 K. As it came, that energy is 34 meV, for a Huang–Rhys factor of 4.1, which is only for information. The two states' parabolas cross 6.3 eV up, which is the classical barrier to capture without light. Any error in HSE06's gap passes into these energies. With so little relaxation the barrier can't be told from noise either. In our tests in GaN, this method's emission peaks were 0.15 to 0.9 eV too low.", "That near the conduction-band bottom, and at so high a charge, (−1/−3) may not lie in the gap at all, given the error of the correction for the cell's size.", "The size correction reaches 2.3 eV, so the energy at a charge of −3 is less sure. The level (−1/−3) lies inside r²SCAN's own conduction band, and would leave the gap if it moved with that edge to HSE06's. Only the nearest neighbours are listed, so longer bonds may be left out."]}, "run_times": {"this_property": ["Our DFT code, r²SCAN single point, 2 runs (8 atoms): 5 s (98 k-points) and 7 s (363 k-points) on 4 vCPUs (AMD EPYC).", "Our DFT code, r²SCAN single point with band energies, 3 runs (8 atoms): from 6 s (98 k-points, bands at 8 k-points) to 8 s (98 k-points, bands at 53 k-points) on 4 vCPUs (AMD EPYC), summing to 21 s.", "Our DFT code, HSE06 single point with band energies (8 atoms, 98 k-points, bands at 2 k-points): 27 s on 16 vCPUs (AMD EPYC).", "Our DFT code, r²SCAN DFPT Γ-point phonons, permittivity and Born charges with their ground state (8 atoms, 128 k-points, further k-points of its own for the field's response): 23 s on 16 vCPUs (AMD EPYC).", "pydefect, finite-size charge corrections, 26 runs: 2 to 4 s each on 4 vCPUs, summing to 71 s.", "Its runs, timed or not, include those on the perfect crystal, and any on an element, but not those behind its hull of competing phases."]}}